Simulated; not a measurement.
{"formula": "TiOs", "space_group": "Pm-3m", "property": "the formation energy and the cohesive energy", "method": {"name": "the RPA on formation and cohesion, starting from the crystal as relaxed in r²SCAN", "program": "VASP 6.6.1", "as_run": ["VASP calculated the energy by the RPA, with exact exchange, on r²SCAN's orbitals, for the structure that r²SCAN relaxed, and moved no atom."], "by_quantity": ["formation energy: RPA; from hcp Ti", "cohesive energy: RPA"], "in_general": "Exact exchange plus correlation in the random-phase approximation (RPA), on r²SCAN's orbitals, for the relaxed crystal, its elements and most free atoms, without vibrations. It takes metals and magnets. In our tests it missed 41 measured formation enthalpies by 0.05 eV per atom on average, and r²SCAN by 0.07. Twelve light insulators' cohesive energies were 0.1 to 0.4 eV per atom below the measurements in Goldzak et al. (2022). VASP gives the exchange and correlation energies. In a second check, our DFT code repeats them for the crystal and most elements, but no free atom. Our own scripts combine and extrapolate runs with several cutoffs, k-meshes, boxes and frozen cores.", "caveats": ["The error is judged from the changes with the k-mesh and from tests against a second program. The cohesive energy's error also has an allowance for the free atoms, which is largest, and partly a guess, for an open d shell. Both errors leave out the RPA's own error.", "The RPA's orbitals, r²SCAN's and not PBEsol's, were chosen here partly because they matched measured energies and volumes slightly better, in tests that may have included this crystal."]}, "notes": ["VASP calculated the energy by the RPA, with exact exchange, on r²SCAN's orbitals, for the structure that r²SCAN relaxed, and moved no atom.", "The error is judged from the changes with the k-mesh and from tests against a second program. The cohesive energy's error also has an allowance for the free atoms, which is largest, and partly a guess, for an open d shell. Both errors leave out the RPA's own error. Between two forms of one formula the elements cancel, which usually leaves an error of 0.01 to 0.025 eV per atom. The calculations went as far as 216 k-points for TiOs."], "structure": {"cell": {"a": 3.081}, "sites": [["Ti", "1a", 0, 0, 0], ["Os", "1b", 0.5, 0.5, 0.5]], "relaxed_in": "r²SCAN", "starting_structure": "a measured one from the Crystallography Open Database"}, "values": {"formation_energy_by_the_RPA_in_eV_per_atom": "-0.71 (from hcp Ti)", "cohesive_energy_by_the_RPA_in_eV_per_atom": 7.35}, "notes_on_the_results": {"notes": ["Formation energy by the RPA: −0.71 ± 0.03 eV per atom, from hcp Ti (space group P6_3/mmc) and hcp Os (space group P6_3/mmc), whose energies were found beforehand. Solid Ti and Os are as r²SCAN+rVV10 relaxed them.", "r²SCAN itself gives a formation energy of −0.806 eV per atom, from ω-Ti (space group P6/mmm, lower in r²SCAN than its usual form). From the RPA's forms of the elements it would give about −0.81.", "Cohesive energy by the RPA: 7.35 ± 0.43 eV per atom, from free atoms, without zero-point motion. For comparison, it gives 4.6 ± 0.6 for hcp Ti and 8.7 ± 0.6 for hcp Os, in eV per atom.", "r²SCAN itself gives a cohesive energy of 7.21 eV per atom. All of these leave out spin–orbit coupling, which lowers a free atom of Os, whose shell is open. That alone would make a measured cohesive energy lower."], "on_the_method": {"uncertainty_of_the_calculation": {"formation energy": "0.03 eV per atom", "cohesive energy": "0.43 eV per atom"}}}, "run_times": {"this_calculation": ["Choice of k-meshes: 1 s on 4 vCPUs (Intel Xeon).", "VASP, r²SCAN ground state (2 atoms, 18×18×18 k-mesh): 43 s on 16 vCPUs (AMD EPYC).", "VASP, RPA@r²SCAN total energy with its ground state (2 atoms, 4×4×4 k-mesh, 460 eV cutoff, all bands, 307 eV response cutoff): 3.6 min on 16 vCPUs (Intel Xeon).", "VASP, RPA@r²SCAN total energy at reduced cutoffs with its ground state, 3 runs (2 atoms, 380 eV cutoff, bands to 220 eV, 150 eV response cutoff): from 65 s (5×5×5 k-mesh) to 4.5 min (6×6×6 k-mesh) on 16 vCPUs, summing to 6.7 min.", "Together these used 3.0 vCPU-hours."]}}